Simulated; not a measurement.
{"formula": "SbAs3Te6", "space_group": "P2_1/m", "property": "Bader charges", "method": {"name": "r²SCAN+rVV10, with Bader's analysis of the density", "program": "our DFT code", "known_error": "In our tests on over 100 crystals, our DFT code's and VASP's mean charges of an element differed by 0.01 e in the median, and by about 0.3 e at most, in perchlorates, where our DFT code's match a calculation with all the electrons."}, "notes": ["Sites are numbered by element in the order of the structure's list, and are given only where an element's atoms differ by 0.05 e or more.", "A Bader charge is not an oxidation state: in a salt it's usually smaller, and in an alloy it also counts how the atoms share the space.", "Our own script averages the atoms' charges, and gives any maximum of the density on a bond between two like atoms of a non-metal or metalloid to those atoms.", "The values leave out spin–orbit coupling.", "The remaining notes are on the crystal's structure and ground state.", "The ground state's band edges weren't searched for again with spin–orbit coupling, so its gap with that may be too wide. The ground state's two gaps alone don't show whether spin–orbit coupling has inverted the bands.", "Without spin–orbit coupling, a narrow gap in r²SCAN+rVV10 of a compound of Sb, Te, Hg or Tl can be too wide as well as too narrow."], "structure": {"cell": {"a": 12.136, "b": 4.08, "c": 13.205, "beta": 106.78}, "sites": [["Sb", "2e", 0.1647, 0.25, 0.4679], ["As", "2e", 0.363, 0.25, 0.9466], ["As", "2e", 0.583, 0.25, 0.6301], ["As", "2e", 0.9167, 0.25, 0.1557], ["Te", "2e", -0.0016, 0.25, 0.6368], ["Te", "2e", 0.1361, 0.25, 0.9863], ["Te", "2e", 0.2552, 0.25, 0.2878], ["Te", "2e", 0.5699, 0.25, 0.8961], ["Te", "2e", 0.612, 0.25, 0.4407], ["Te", "2e", 0.7276, 0.25, 0.214]], "relaxed_in": "r²SCAN+rVV10", "starting_structure": "a calculated one from the Alexandria database"}, "values": {"mean_charges_e": {"Sb": 0.59, "As": 0.18, "Te": -0.19}, "charges_of_unlike_sites_e": {"As1": 0.24, "As2": 0.19, "As3": 0.11, "Te1": -0.35, "Te2": -0.07, "Te3": -0.18, "Te4": -0.18, "Te5": -0.2, "Te6": -0.13}, "mean_basin_volumes_Å3": {"Sb": 27.3, "As": 22.0, "Te": 36.6}}, "ground_state": {"method": "r²SCAN+rVV10", "program": "our DFT code", "energy_above_hull_meV_per_atom": 30, "magnetic_order": "none"}, "run_times": {"this_property": ["Our DFT code, r²SCAN+rVV10 single point with Bader charges (20 atoms, 60 k-points): 21 s on 16 vCPUs (AMD EPYC)."]}}